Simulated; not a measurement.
{"formula": "HgFeCl14", "space_group": "C2", "property": "magnetic ground state among collinear orders", "method": {"name": "r²SCAN+rVV10", "program": "dft", "known_error": "On insulators without a U in our tests, it told rightly whether a magnet has a net moment or is an antiferromagnet in 124 of 135, missed measured ordered moments by 0.4 μB on average, and gave an order to 9 of 22 that really have none. Its competing phases and elements may have used any of our builds. Put on one zero, their energies agreed within 0.13 meV per atom in nine of ten, but about one magnetic run in fifty ended in another state."}, "notes": ["The moments are spins alone, and a site's is that within a sphere whose radius is about 0.4 of its atom's shortest bond.", "A label such as Cl3 counts that element's sites, in the structure's order.", "The values with spin–orbit coupling rest on a further run, with no atom moved and the spins started along c. All the others leave it out.", "DFT overbinds the Cl₃⁻ ion. In our test of the free ion, Cl⁻ and Cl₂ bind by 1.07 eV in CCSD(T), but by 1.50 in r²SCAN and 1.29 in HSE06. So a crystal that holds it can seem more stable than it is, by about that difference for each ion. In our tests on three salts of Br₃⁻ and I₃⁻, which are measured from the solid halogens, r²SCAN and HSE06 differed by under 0.1 eV, against 0.6 to 0.7 for those of F₃⁻.", "Without a U, the gap in r²SCAN+rVV10 of a compound with moments on an open d shell can be several times too narrow."], "caution": "Some of these results are doubtful; see the notes after them.", "structure": {"cell": {"a": 12.395, "b": 13.213, "c": 7.401, "beta": 124.59}, "sites": [["Hg", "2a", 0, 0, 0], ["Fe", "2a", 0, 0.5485, 0], ["Cl", "2b", 0, 0.3622, 0.5], ["Cl", "2b", 0, 0.8672, 0.5], ["Cl", "4c", 0.0439, 0.6151, 0.2941], ["Cl", "4c", 0.076, 0.8596, 0.8618], ["Cl", "4c", 0.1809, 0.4792, 0.1084], ["Cl", "4c", 0.1823, 0.241, 0.3214], ["Cl", "4c", 0.202, 0.3616, 0.5636], ["Cl", "4c", 0.1813, 0.1238, 0.098]], "relaxed_in": "r²SCAN+rVV10", "starting_structure": "a calculated one from the Alexandria database"}, "values": {"magnetic_order": "antiferromagnetic", "kind_of_order_is_decided_in_this_method": true, "net_moment_μB_per_formula_unit": 0.0, "site_moments_μB": {"Fe": [3.1, -3.1], "Cl3": [0.11, -0.11], "Cl5": [0.11, -0.11]}, "with_spin_orbit": {"sizes_of_spin_moments_μB": {"Fe": 3.1}}, "without_it_on_the_same_k_points": {"sizes_of_spin_moments_μB": {"Fe": 3.1}}, "list_of_orders": [{"order": "the ground state's order (spins opposed in all of the Fe–Fe pairs at 7.40 Å and none at 9.06 Å)", "energy_meV_per_magnetic_atom": -1.1}, {"order": "spins opposed in all of the Fe–Fe pairs at 7.40 Å and half at 9.06 Å", "energy_meV_per_magnetic_atom": -1.0}, {"order": "spins opposed in all of the Fe–Fe pairs at 7.40 Å and all at 9.06 Å", "energy_meV_per_magnetic_atom": -1.0}, {"order": "parallel spins", "energy_meV_per_magnetic_atom": 0}]}, "ground_state": {"method": "r²SCAN+rVV10", "program": "dft", "energy_above_hull_meV_per_atom": 147}, "notes_on_the_results": {"notes": ["By their coarse meshes of k-points, the list's energies can be several meV off.", "The crystal's relaxation moved far from the starting structure.", "Started from a learned potential's guess instead, DFT relaxes the crystal into another form, with space group C2 and 30.15 Å³ per atom, which is 8 meV per atom lower, and which the energy above the hull doesn't count. That form is antiferromagnetic, with moments of up to 3.11 μB within atomic spheres.", "Spins are opposed in all of the Fe–Fe pairs at 7.40 Å and in none at 9.06 Å. The spins form alternating (001) layers, 6.1 Å apart. With its spins parallel, the net moment is 4.00 μB per formula unit, which counts the spin outside the spheres too. The spins lie 7.4 Å or more apart and hardly couple, so they would be paramagnetic at all but the lowest temperatures.", "This is the lowest state found from 11 collinear starts. The list's distances and energies, per Fe, are from rougher runs with fewer k-points, on the structure relaxed from parallel spins. With the full k-points, and relaxed only where that promised a gain, this state lies 1.1 meV per Fe below parallel spins. Relaxing this order promised next to no gain, so its structure is the one to which the parallel start relaxed. The list leaves out further states, from +0.1 up."]}}